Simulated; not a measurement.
{"formula": "Y4CuGa12", "space_group": "Im-3m", "property": "orbital make-up of the electronic states", "method": {"name": "r²SCAN, with Löwdin's projections of the states", "program": "our DFT code", "known_error": "In our tests on 61 crystals, our DFT code and VASP agreed within 0.05 eV on a centre and 1 point on a share nine times in ten, but another choice of orbitals often changes a share by 10 to 60% of itself, and typically moves a centre by 0.1 eV, or by 0.3 for an early metal's d and 0.7 for a metal's p."}, "notes": ["Our DFT code projects the states on free atoms' orbitals, made orthogonal by Löwdin's method, and our own script averages over energy, so counts and shares are approximate.", "A shell's centre is the mean energy of the middle 80% of its filled states, over all its element's atoms, and its marks are the means around their 10% and 90% points. Its count includes its share of the bonds, so a formally empty shell has one too.", "Energies are from the Fermi level, and states are counted down to −12 eV, or −17 for Y 4d, Ga 4s and Ga 4p. A shell may have gaps between its marks, so its centre is a mean and needn't be a level. Weight in a distant band can pull a mark far out, and the centre too.", "Densities of states are of both spins, and are converged to about 5%, except beside narrow peaks and in dips. Those at the Fermi level are averaged over about 0.1 eV, so beside a steep edge they take in its tail.", "The rest of the states lies in shells that aren't named, such as most elements' outer s, or in no orbital, as between the atoms. Most metals' empty p shells aren't projected on, so their neighbours' counts and shares take in part of that weight.", "The d shell of Y is wide enough to take in part of the neighbours' states, so its weight in the filled states and at the Fermi level can be too high."], "structure": {"cell": {"a": 8.574}, "sites": [["Y", "8c", 0.25, 0.25, 0.25], ["Cu", "2a", 0, 0, 0], ["Ga", "12d", 0.25, 0, 0.5], ["Ga", "12e", 0.2965, 0, 0]], "relaxed_in": "r²SCAN", "starting_structure": "a calculated one from the Alexandria database"}, "values": {"filled_shells": {"Y 4d": {"electrons_per_atom": 2.3, "centre_eV": -2.86, "lower_mark_eV": -7.1, "upper_mark_eV": -0.7}, "Cu 3d": {"electrons_per_atom": 9.7, "centre_eV": -3.92, "lower_mark_eV": -4.6, "upper_mark_eV": -3.1}, "Ga 4s": {"electrons_per_atom": 1.1, "centre_eV": -6.47, "lower_mark_eV": -9.9, "upper_mark_eV": -2.2}, "Ga 4p": {"electrons_per_atom": 2.0, "centre_eV": -3.57, "lower_mark_eV": -8.3, "upper_mark_eV": -1.0}}, "states_at_the_fermi_level_per_eV_per_atom": 0.43, "mean_states_per_eV_per_atom_in_ranges_from_the_fermi_level": {"−1.5 to 0 eV": 0.34, "−0.3 to 0 eV": 0.22, "0 to 0.3 eV": 0.41, "0 to 1.5 eV": 0.38}, "shares_at_the_fermi_level_percent": {"Ga 4p": 46, "Y 4d": 33, "Ga 4s": 16, "Cu 3d": 2, "the rest": 3}, "states_at_the_fermi_level_per_eV_per_atom_of_its_element": {"Y 4d": 0.6, "Cu 3d": 0.14, "Ga 4s": 0.096, "Ga 4p": 0.28}}, "ground_state": {"method": "r²SCAN", "program": "our DFT code", "energy_above_hull_meV_per_atom": 35, "magnetic_order": "none"}, "notes_on_the_results": {"notes": ["Within 1.5 eV of the Fermi level the density of states, per eV and atom and averaged over about 0.1 eV, is highest (0.56) at −1.45 eV. Within 1.5 eV of the Fermi level it is lowest (0.15) at −0.20 eV."]}, "run_times": {"this_property": ["Our DFT code, r²SCAN single point with density of states (17 atoms, 6×6×6 k-mesh, 11×11×11 k-mesh for the density of states): 13 s on 16 vCPUs (AMD EPYC)."]}}